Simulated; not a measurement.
{"formula": "Ta4AlGe", "space_group": "P4/mcc", "property": "electric field gradients and quadrupole couplings", "method": {"name": "r²SCAN", "program": "dft", "known_error": "In our tests on 74 crystals, 83 quadrupole couplings of various elements lay typically 10% from the measured ones, and within 25% four times in five, though small ones can be far off."}, "notes": ["The gradients are for atoms at rest. Vzz is the tensor's principal value of largest size. A coupling is the size of eQVzz/h, for the isotope's tabulated quadrupole moment Q (Stone, IAEA, INDC(NDS)-0833, 2021).", "Spin–orbit coupling is left out, which can move the gradients at and beside Ta. In our tests it moved some heavy elements' by next to nothing, and Bi's in Bi₂Se₃ by over half."], "caution": "Some of these results are doubtful; see the notes after them.", "values": {"sites": {"Ta": {"Vzz_1e21_V_per_m2": 11.6, "asymmetry": 0.1, "isotope": "181Ta", "quadrupole_coupling_size_MHz": 893, "highest_NQR_line_MHz": 191}, "Al": {"Vzz_1e21_V_per_m2": 1.53, "asymmetry": 0.0, "Vzz_axis": "along c (towards a neighbouring Al)", "isotope": "27Al", "quadrupole_coupling_size_MHz": 5.43, "highest_NQR_line_MHz": 1.63}, "Ge": {"Vzz_1e21_V_per_m2": 12.1, "asymmetry": 0.0, "isotope": "73Ge", "quadrupole_coupling_size_MHz": 57.3, "highest_NQR_line_MHz": 9.55}}}, "structure": {"cell": {"a": 6.271, "c": 5.156}, "sites": [["Ta", "8m", 0.1607, 0.3436, 0], ["Al", "2a", 0, 0, 0.25], ["Ge", "2c", 0.5, 0.5, 0.25]], "relaxed_in": "r²SCAN", "starting_structure": "a calculated one from the Alexandria database"}, "ground_state": {"method": "r²SCAN", "program": "dft", "energy_above_hull_meV_per_atom": 69, "magnetic_order": "none"}, "notes_on_the_results": {"notes": ["By Löwdin's projections, Al's p orbital along the axis of Vzz holds 0.75 electrons, and the two across it 0.94 each on average. These counts move charge from anions to cations, so they compare only between sites with like neighbours, and to about 0.03 electron. In our tests an imbalance of under 0.2 electron followed the gradient poorly.", "At Ta and Ge, a coarser mesh of k-points may change the gradient by up to a quarter, or by 0.04 × 10²¹ V/m² where it is small."]}, "run_times": {"this_property": ["r²SCAN single point with electric field gradients (12 atoms, 882 k-points): 12 s on 16 vCPUs (Intel Xeon).", "r²SCAN single point with electric field gradients (12 atoms, 432 k-points): 31 s on 4 vCPUs (Intel Xeon).", "r²SCAN single point (12 atoms, 432 k-points): 47 s on 4 vCPUs (Intel Xeon).", "Together these used 8.4 vCPU-minutes."]}}